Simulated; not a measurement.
{"formula": "AlAs", "space_group": "P6_3mc", "property": "point defect", "of": {"defect": "Al on As's site"}, "method": {"name": "r²SCAN supercell at one k-point, searched from several starting structures in PBEsol, corrected for its size, and set against HSE06's band edges", "program": "VASP 6.6.1, with our DFT code for the band edges and the permittivity, and pydefect 0.10.1 for the correction"}, "notes": ["Charges from +4 to −2 were calculated, in a supercell of 48 atoms whose images lie 10.4 Å apart. There, at one mean-value k-point, away from Γ, VASP relaxed 27 defect structures with PBEsol, and then, with r²SCAN, the best at each charge that the defect held. A relaxation stops, often at its first step in the second functional, once it is predicted to gain under 4 meV more in the first or 8 meV in the second, and that gain is counted. One that runs out of steps may have up to 50 meV left. The size correction (after Kumagai and Oba) uses a static permittivity of 10.0 to 10.7 by axis.", "The remaining notes are on the crystal's structure and ground state.", "The gap in r²SCAN is typically 20 to 30% too narrow, by our tests."], "structure": {"cell": {"a": 4.007, "c": 6.586}, "sites": [["Al", "2b", "1/3", "2/3", 0], ["As", "2b", "1/3", "2/3", 0.3744]], "relaxed_in": "r²SCAN", "starting_structure": "a calculated one from the Alexandria database"}, "values": {"host_band_gap_eV": 2.39, "stable_charges": [2, 1, 0, -1, -2], "transition_levels": [{"charges": "+2/+1", "above_valence_band_eV": 0.0, "below_conduction_band_eV": 2.39}, {"charges": "+1/0", "above_valence_band_eV": 0.57, "below_conduction_band_eV": 1.82}, {"charges": "0/-1", "above_valence_band_eV": 1.06, "below_conduction_band_eV": 1.33}, {"charges": "-1/-2", "above_valence_band_eV": 1.62, "below_conduction_band_eV": 0.77}], "formation_energy_with_fermi_level_at_valence_band_top_eV": {"+4": null, "+3": 2.76, "+2": 2.37, "+1": 2.37, "0": 2.94, "-1": 4.0, "-2": 5.62}, "formation_energy_with_fermi_level_in_mid_gap_eV": 2.81, "growth_for_these_energies": {"favours_the_defect": "most", "chemical_potentials_from_elements_at_0_K_eV": {"Al": 0.0, "As": -1.24}, "in_equilibrium_with": ["elemental Al"]}, "opposite_growth": {"chemical_potentials_from_elements_at_0_K_eV": {"Al": -1.24, "As": 0.0}, "in_equilibrium_with": ["elemental As"], "adds_to_formation_energy_eV": 2.48}, "unpaired_electrons": {"+2": 2, "+1": null, "0": 2, "-1": 1, "-2": 0}, "capture_of_a_carrier": {"charge_before": 0, "captures": "electron", "zero_phonon_line_eV": 1.33, "relaxation_energy_eV": 0.23, "mean_phonon_energy_meV": 36, "huang_rhys_factor": null, "classical_barrier_to_nonradiative_capture_eV": null, "emission_peak_if_radiative_eV": 1.1, "emission_width_at_300_K_eV": 0.28}}, "ground_state": {"method": "r²SCAN", "program": "our DFT code", "energy_above_hull_meV_per_atom": 6, "magnetic_order": "none"}, "notes_on_the_results": {"notes": ["Aligned by the mean electrostatic potential, HSE06's valence-band top lies 0.22 eV below r²SCAN's, and its conduction-band bottom 0.05 eV above r²SCAN's, whose gap is 2.12 eV with the supercell's settings. Unless it is said below, a deep level stays put while those edges move, so its depth changes by that edge's shift.", "At a charge of −2, it has 4 Al at 2.45 Å, where As had 4 Al at 2.46 Å. At a charge of −1, with one unpaired electron and 42% of the atoms' spin on two Al, it has 4 Al at 2.47 to 2.56 Å, where As had 4 Al at 2.46 Å. At a charge of 0, with two unpaired electrons and 42% of the atoms' spin on three Al, it has 4 Al at 2.52 to 2.60 Å, where As had 4 Al at 2.46 Å. At a charge of +1, with three unpaired electrons, it has 4 Al at 2.64 Å, where As had 4 Al at 2.46 Å. At a charge of +2, with two unpaired electrons, it has 4 Al at 2.66 to 2.95 Å, where As had 4 Al at 2.46 Å.", "At a charge of +4 it or the atoms near it can rearrange, but the best such structure that was found didn't come out stable: it has 1 Al at 2.70 Å and 3 As at 2.78 to 2.85 Å, where As had 4 Al at 2.46 Å (of which 3 Al are now 3.37 to 3.49 Å away), and lies 1.5 Å off the site, and one Al atom has moved 1.7 Å away from the defect's site.", "At a charge of 0 the defect can capture an electron from the conduction-band bottom, which frees 1.33 eV. The atoms then move, by 2.5 amu^½ Å in mass-weighted distance, and give 0.23 eV to phonons, so the emission peaks at 1.10 eV. Of that relaxation, 0.04 eV is the correction for the cell's size, mostly for the ions' polarisation beyond it. The motion and its forces are only those within the cell. By the forces that set off that motion, the phonons' mean energy is 36 meV. That makes the band 0.21 eV wide at half its height in the cold, and 0.28 eV at 300 K. The classical barrier to capture and the Huang–Rhys factor are too sensitive to the small forces that were left on the initial structure to be given. Any error in HSE06's gap passes into these energies. Stiff modes rule the phonons' mean energy, so a Huang–Rhys factor made from it would be a lower bound. In our tests in GaN, this method's emission peaks were 0.15 to 0.9 eV too low.", "The spin isn't settled, since with one unpaired electron the charge of +1 lies only about 0.11 eV higher than with three. That near the valence-band top, and at so high a charge, (+2/+1) may not lie in the gap at all, given the error of the correction for the cell's size.", "Where this defect's charge is +4 or +3, an atom has left its site, or a carrier lies some way off, so the defect has no clear centre. The size correction's point charge is then put at whichever of several places, among the defect's parts, makes the correction largest. One point charge describes so extended a defect only roughly, so those energies and their levels are less sure.", "At a charge of +3, where it isn't stable, the last carriers may be the band's own, which only so small a cell holds near the defect. The size correction reaches 2.4 eV, so the energy at a charge of +4 is less sure. The level (+2/+1) lies inside r²SCAN's own valence band, and would leave the gap if it moved with that edge to HSE06's. Each charge's spin was chosen at a k-point that splits degenerate levels, and in PBEsol unless another came close there, so a higher one may be the true one. Only the nearest neighbours are listed, so longer bonds may be left out.", "At one or more charges, the potentials at the distant atoms, on which the correction for the supercell's size is aligned, disagree among themselves. So that correction is unusually uncertain there, and the values that it's likeliest to spoil aren't given.", "The remaining notes are on the crystal's structure and ground state.", "The crystal lies 6 meV per atom above another structure of this formula, a measured one (COD 1540257) in space group F-43m."], "on_the_method": {"known_error": "This sort of defect wasn't checked systematically, but donors' levels deeper than 0.1 eV were 0.4 eV from measured ones on average, and anion vacancies' 0.6 eV; formation energies were 0.5 eV off for Schottky and Frenkel pairs, nearly all in halides, and a like calculation of neutral oxygen vacancies was 0.8 eV off."}}, "run_times": {"this_property": ["Our DFT code, r²SCAN single point (4 atoms, 144 k-points): 5 s on 4 vCPUs (Intel Xeon).", "Our DFT code, HSE06 single point with band energies (4 atoms, 144 k-points, bands at 1 k-point): 11 s on 16 vCPUs (Intel Xeon).", "Our DFT code, r²SCAN single point with band energies (4 atoms, 245 k-points, bands at 4 k-points): 6 s on 4 vCPUs (Intel Xeon).", "Our DFT code, r²SCAN DFPT Γ-point phonons, permittivity and Born charges with their ground state (4 atoms, 196 k-points, 600-point k-mesh for the density and further k-points of its own for the field's response): 38 s on 4 vCPUs (AMD EPYC).", "pydefect, finite-size charge corrections, 36 runs: 2 to 5 s each on 4 vCPUs, summing to 1.7 min.", "Its runs, timed or not, include those on the perfect crystal, and any on an element, but not those behind its hull of competing phases."]}}